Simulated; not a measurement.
{"formula": "CsKPH", "space_group": "P3m1", "property": "effective masses", "method": {"name": "r²SCAN+rVV10 without spin–orbit coupling or phonons, as the bare bands' conductivity masses, averaged over each edge's carriers at 300 K", "program": "The DFT code and BoltzTraP2 26.3.1", "known_error": "In our tests against HSE06 with spin–orbit coupling, r²SCAN's mean masses were 8% off for the electrons of 12 semiconductors and 13% off for the holes of nine, which were mostly too light."}, "notes": ["A carrier's mass is the harmonic mean over directions.", "The distance to the next band is the least at one k-point, among the states within 0.1 eV of the edge.", "The remaining notes are on the crystal's structure and ground state.", "The gap in r²SCAN+rVV10 is typically 20 to 30% too narrow, by our tests."], "values": {"electron_mass_mₑ": 0.35, "electron_masses_by_direction_mₑ": {"in the ab plane": 0.29, "along c": 0.56}, "electron_density_of_states_mass_mₑ": 0.35, "effective_density_of_conduction_states_at_300_K_per_cm3": 5.3e+18, "conduction_bottom_at": "Γ", "distance_to_the_next_conduction_band_eV": 1.3, "hole_mass_mₑ": 2.1, "hole_masses_by_direction_mₑ": {"in the ab plane": 2.8, "along c": 1.4}, "hole_density_of_states_mass_mₑ": 3.5, "effective_density_of_valence_states_at_300_K_per_cm3": 1.6e+20, "valence_top_at": "H", "distance_to_the_next_valence_band_eV": 0.39}, "structure": {"cell": {"a": 5.492, "c": 4.545}, "sites": [["Cs", "1a", 0, 0, 0], ["K", "1b", "1/3", "2/3", 0.4196], ["P", "1c", "2/3", "1/3", 0.586], ["H", "1c", "2/3", "1/3", 0.9037]], "relaxed_in": "r²SCAN+rVV10", "starting_structure": "a calculated one from the Alexandria database"}, "ground_state": {"method": "r²SCAN+rVV10", "program": "dft", "energy_above_hull_meV_per_atom": 40, "magnetic_order": "none"}, "run_times": {"this_property": ["r²SCAN+rVV10 single point with band energies, 6 runs (4 atoms, 5×5×5 k-mesh): from 11 s to 24 s (both of those: bands at 320 k-points) on 4 vCPUs (Intel Xeon), summing to 94 s.", "BoltzTraP2, band interpolation and Boltzmann transport (4 atoms, 3 bands, 446 irreducible k-points): 41 s on 4 vCPUs (AMD EPYC).", "Together these used 9.0 vCPU-minutes."]}}